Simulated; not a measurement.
{"material": "amorphous Si₇₁Y₂₀La₉ oxynitride with 32% N", "nominal_atomic_percent": {"La": 3.46, "N": 19.69, "O": 41.84, "Si": 27.32, "Y": 7.69}, "how_its_cells_were_made": "The learned potential PET-MAD-S 1.6 cooled 6 melts of about 99 atoms (starting temperature 4000 to 4500 K) at 87 to 98 K/ps, with its pressure corrected to DFT's, to 45% of their starting temperature, and then to 300 K in a few ps. VASP, in r²SCAN+rVV10 without spin, then relaxed each glass's atoms and volume at 0 K. Springs kept the hot anions from pairing. So fast a quench leaves more disorder than a real glass has, and the composition may really crystallise or unmix.", "cell": "Number 2 of 6. One cell's values scatter about the glass's.", "atoms_in_the_cell": {"La": 3, "N": 19, "O": 42, "Si": 27, "Y": 8}, "structure": {"method": "A learned potential's quench, last relaxed in r²SCAN+rVV10 by our DFT code.", "cubic_cell_side_angstrom": 10.879, "positions_angstrom": {"La": [[10.12, 1.59, 2.69], [6.13, 0.94, 10.75], [4.83, 8.06, 2.04]], "N": [[1.92, 8.28, 7.38], [1.59, 10.74, 9.02], [3.42, 1.69, 10.14], [1.56, 3.86, 10.58], [7.87, 2.59, 9.85], [5.41, 10.24, 6.27], [9.03, 10.19, 2.24], [6.4, 9.71, 1.04], [6.97, 10.37, 8.67], [5.29, 1.67, 8.04], [1.82, 7.8, 10.16], [9.89, 3.2, 0.89], [3.09, 10.11, 0.43], [0.2, 9.64, 0.27], [0.84, 3.73, 3.11], [10.32, 7.8, 2.38], [7.51, 2.06, 1.79], [2.2, 8.31, 2.17], [4.15, 7.18, 8.32]], "O": [[3.26, 3.73, 8.38], [10.27, 3.72, 9.14], [5.75, 3.64, 3.06], [4.24, 10.22, 8.74], [4.44, 9.93, 3.84], [10.52, 4.38, 5.55], [10.44, 9.44, 8.03], [7.87, 4.08, 5.69], [10.3, 5.74, 10.86], [0.86, 6.23, 3.99], [5.01, 7.76, 10.7], [3.23, 3.87, 4.46], [7.17, 4.25, 8.08], [5.95, 5.97, 1.69], [7.98, 8.8, 6.33], [6.26, 5.86, 9.62], [9.22, 2.33, 7.26], [7.04, 6.42, 6.54], [1.41, 10.6, 6.3], [5.98, 1.37, 4.29], [9.96, 0.94, 9.36], [3.62, 5.5, 10.28], [2.63, 2.42, 1.89], [4.88, 5.92, 3.98], [0.96, 1.28, 0.36], [7.03, 10.0, 3.93], [5.37, 3.46, 10.0], [1.2, 0.23, 3.66], [4.97, 1.3, 1.97], [8.5, 7.41, 8.57], [7.59, 4.55, 0.3], [9.7, 6.99, 6.17], [9.33, 5.22, 3.3], [9.95, 10.36, 5.19], [8.86, 8.19, 0.26], [0.88, 8.61, 4.59], [3.5, 4.8, 2.12], [3.15, 6.25, 5.78], [9.37, 2.18, 4.69], [5.24, 4.56, 6.18], [7.52, 7.96, 2.74], [1.67, 5.83, 8.47]], "Si": [[9.29, 2.45, 8.93], [0.94, 7.71, 3.12], [7.43, 9.62, 2.33], [4.78, 6.49, 9.73], [2.48, 3.78, 2.95], [10.76, 4.82, 3.87], [2.51, 7.38, 8.73], [6.13, 2.08, 2.8], [6.8, 4.22, 9.68], [10.71, 4.18, 10.69], [5.54, 0.05, 7.82], [8.26, 3.04, 0.64], [4.35, 2.63, 8.95], [3.14, 10.86, 9.78], [1.14, 9.77, 7.69], [9.26, 3.26, 5.82], [1.91, 8.87, 0.56], [0.35, 0.2, 10.15], [2.5, 4.71, 9.42], [0.66, 10.25, 4.9], [4.08, 5.09, 5.16], [6.78, 4.8, 6.63], [2.2, 2.39, 0.28], [5.69, 10.66, 4.66], [5.07, 5.01, 2.59], [9.85, 9.05, 1.34], [8.32, 7.36, 6.97]], "Y": [[0.96, 6.44, 6.23], [3.13, 0.19, 2.49], [4.1, 8.32, 6.47], [9.02, 8.54, 4.35], [10.44, 7.59, 9.69], [6.95, 8.54, 9.95], [8.74, 10.64, 7.26], [8.48, 6.21, 1.64]]}}, "density": {"method": "The volume that VASP's r²SCAN+rVV10 gave after the learned potential's quench.", "known_error": "It was 4% from the measured density (root mean square) in 45 oxide glasses and dense films.", "g_per_cm3": 3.64}, "thermal_conductivity": {"method": "Calculated by the harmonic theory of Allen and Feldman, in r²SCAN+rVV10 without spin, by our plane-wave PAW DFT code. That relaxed the cell's atoms again at its volume, to 0.003 eV/Å, and found its force constants by perturbation theory, at 500 eV and Γ. They were interpolated to 4×4×4 wavevectors, with the long-ranged forces of the Born charges. A mode's diffusivity sums its couplings to the others by the heat flux, and we gave that sum's delta function a Gaussian's standard deviation of 1.5 meV, which is four spacings of the lower half of the modes. The modes have Bose–Einstein statistics, and the structure is frozen at every temperature. Anharmonicity, the long free paths of sound waves, any electrons' heat and a film's interfaces are left out.", "known_error": "It usually reads low, and it failed its check on films. For about 55 bulk oxide glasses at room temperature, it gave a median 0.8 of the measured value, and 0.65 to 1.1 for eight in ten. About a quarter of those were measured as diffusivities, which we multiplied by our own heat capacities. For 19 oxide and nitride films the median was 0.8 too, but that range was 0.5 to 1.6, and it predicted the changes between one laboratory's films no better than assuming none. In–Zn and In–Ga–Zn oxides read 0.45 to 0.75, and no oxide of Hf or Zr could be checked. Other temperatures are nearly unchecked, and the cold values can be much lower still, as Si₃N₄'s was at 100 K.", "at_300_k_w_per_m_k": 0.789, "along_x_y_and_z_at_300_k_w_per_m_k": [0.805, 0.768, 0.793], "by_temperature_w_per_m_k": {"100 K": 0.36, "150 K": 0.518, "200 K": 0.635, "250 K": 0.723, "300 K": 0.789, "400 K": 0.878, "500 K": 0.933, "600 K": 0.968}}, "dielectric_response": {"method": "Perturbation theory in r²SCAN+rVV10 by our DFT code, on a shifted 2×2×2 mesh, with the ions' part from the harmonic modes at Γ. One soft mode can dominate that part in a cell.", "known_error": "These weren't themselves checked against measurements. In 356 oxide cells both constants were a median 2% above those of a method in VASP, whose static constant erred by about 25% against measured oxides. That one was 1.6 to 1.8 times too high for five of nine films with much La or Zr, and only 0.4 to 0.6 of the four highest measured constants, those of Nb₂O₅, SrTa₂O₆, LaLuO₃ and a bismuth borate.", "electronic_dielectric_constant": 3.34, "static_dielectric_constant": 9.38, "mean_born_charges_e": {"La": 3.8, "N": -2.34, "O": -1.99, "Si": 3.24, "Y": 3.65}}, "run_times": ["r²SCAN+rVV10 relaxation, perturbation theory with a field and Allen–Feldman sums in our DFT code (99 atoms): 436 s on 16 vCPUs (AMD EPYC)."]}